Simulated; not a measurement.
{"formula": "NaAgCuF6", "space_group": "P4_2nm", "property": "Bader charges", "method": {"name": "r²SCAN+U (U = 3 eV on Cu), with Bader's analysis of the density", "program": "our DFT code", "known_error": "In our tests on over 100 crystals, our DFT code's and VASP's mean charges of an element differed by 0.01 e in the median, and by about 0.3 e at most, in perchlorates, where our DFT code's match a calculation with all the electrons."}, "notes": ["A Bader charge is not an oxidation state: in a salt it's usually smaller, and in an alloy it also counts how the atoms share the space.", "Our own script averages the atoms' charges, and gives any maximum of the density on a bond between two like atoms of a non-metal or metalloid to those atoms.", "The remaining notes are on the crystal's structure and ground state.", "r²SCAN+U can choose the wrong magnetic order, or give one to a crystal that really has none.", "Where Cu is beyond divalent, the gap and the moments can be false: r²SCAN with a U gave both to LaCuO₃, whose films are paramagnetic metals (Wang et al., arXiv:2504.07369, 2025)."], "caution": "The crystal's structure or ground state is in some doubt; see the notes after the results.", "values": {"mean_charges_e": {"Na": 0.91, "Ag": 1.35, "Cu": 1.74, "F": -0.67}, "mean_basin_volumes_Å3": {"Na": 7.8, "Ag": 15.0, "Cu": 7.2, "F": 14.2}}, "structure": {"cell": {"a": 4.823, "c": 9.902}, "sites": [["Na", "2a", 0, 0, 0], ["Ag", "2a", 0, 0, 0.3273], ["Cu", "2a", 0, 0, 0.6652], ["F", "4c", 0.1816, 0.1816, 0.5218], ["F", "4c", 0.195, 0.195, 0.8108], ["F", "4c", 0.2262, 0.2262, 0.1676]], "relaxed_in": "r²SCAN+U (U = 3 eV on Cu)", "starting_structure": "a calculated one from the Alexandria database"}, "ground_state": {"method": "r²SCAN+U", "program": "our DFT code", "energy_above_hull_meV_per_atom": 64, "magnetic_order": "antiferromagnetic"}, "notes_on_the_results": {"notes": ["The remaining notes are on the crystal's structure and ground state.", "The crystal has moments on Ag, which has no U, and in our tests on such compounds the gap in r²SCAN+U was typically a third of HSE06's."]}, "run_times": {"this_property": ["Our DFT code, r²SCAN+U single point with Bader charges (18 atoms, 192 k-points, spin-polarised): 47 s on 16 vCPUs (Intel Xeon)."]}}